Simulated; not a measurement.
{"formula": "SrCaF4", "space_group": "R-3m", "property": "Seebeck coefficient against doping and temperature", "of": {"carriers": "electrons"}, "method": {"name": "Boltzmann equation at a constant relaxation time, on r²SCAN's bands with spin–orbit coupling", "program": "The DFT code and BoltzTraP2 26.3.1", "known_error": "In our only tests with gaps over 1 eV in r²SCAN, on three oxides and TiCoSb, whose gaps reach 2.2 eV, it fell short of all 14 measured coefficients, typically by a third."}, "notes": ["BoltzTraP2 interpolated the bands from 129 k-points that symmetry leaves distinct, and misses further points near the edges by about 1 meV.", "Each mass is that of one parabolic band with as many electrons and the same conductivity or Seebeck coefficient.", "The values without an axis are for grains of all orientations side by side.", "While one sign of carrier conducts, the coefficient depends on how the relaxation time changes with energy, and not on its length. The second set of values has scattering in proportion to the density of states, which in doped crystals missed measurements by more, nearly always falling short, and sometimes had the wrong sign.", "The highest power factor is sought among the dopings of 10¹⁷ to 10²¹ per cm³ that give the coefficient the carriers' own sign, and leave the Fermi level within 0.5 eV of the gap.", "Doping only moves the Fermi level in the static crystal's bands, which is crude at 10²¹ per cm³. Phonon drag and polarons are left out, and whether the crystal can be so doped or so heated isn't calculated.", "The remaining notes are on the crystal's structure and ground state.", "The gap of a halide in r²SCAN is typically 25 to 35% too narrow, by our tests."], "caution": "Some of these results are doubtful; see the notes after them.", "values": {"net_doping_per_cm3": [1e+18, 1e+19, 1e+20, 1e+21], "seebeck_coefficient_microvolt_per_K": {"300 K": [-415, -223, -74, null], "600 K": [-505, -309, -132, null], "900 K": [-558, -361, -175, null]}, "seebeck_coefficient_with_scattering_by_density_of_states_microvolt_per_K": {"300 K": [-366, -180, -50, null], "600 K": [-457, -263, -96, null], "900 K": [-509, -313, -133, null]}, "seebeck_coefficient_by_axis_microvolt_per_K": {"a": {"300 K": [-415, -223, -74, null], "600 K": [-505, -309, -132, null], "900 K": [-558, -361, -175, null]}, "c": {"300 K": [-415, -223, -74, null], "600 K": [-505, -309, -132, null], "900 K": [-558, -361, -175, null]}}, "conductivity_over_relaxation_time_1e18_per_ohm_m_s": {"300 K": [0.051, 0.51, 5.0, null], "600 K": [0.05, 0.5, 4.9, null], "900 K": [0.049, 0.49, 4.8, null]}, "conductivity_over_relaxation_time_by_axis_1e18_per_ohm_m_s": {"a": {"300 K": [0.052, 0.52, 5.0, null], "600 K": [0.051, 0.51, 5.0, null], "900 K": [0.05, 0.5, 4.9, null]}, "c": {"300 K": [0.05, 0.5, 4.9, null], "600 K": [0.049, 0.49, 4.8, null], "900 K": [0.048, 0.48, 4.7, null]}}, "fermi_level_above_the_conduction_band_bottom_eV": {"300 K": [-0.06, 0.01, 0.14, null], "600 K": [-0.17, -0.05, 0.12, null], "900 K": [-0.31, -0.13, 0.1, null]}, "conductivity_mass_in_electron_masses": {"300 K": [0.55, 0.55, 0.57, null], "600 K": [0.56, 0.56, 0.57, null], "900 K": [0.57, 0.57, 0.58, null]}, "seebeck_mass_in_electron_masses": {"300 K": [0.54, 0.54, 0.55, null], "600 K": [0.55, 0.55, 0.55, null], "900 K": [0.55, 0.55, 0.55, null]}, "highest_power_factor_over_relaxation_time_1e10_W_per_m_K2_s": {"300 K": 3.1, "600 K": 8.6, "900 K": 15}, "doping_at_that_power_factor_per_cm3": {"300 K": 4e+19, "600 K": 1e+20, "900 K": 2e+20}, "seebeck_coefficient_at_that_power_factor_microvolt_per_K": {"300 K": -128, "600 K": -132, "900 K": -135}, "gap_of_these_bands_eV": 7.62}, "structure": {"cell": {"a": 3.979, "c": 19.408}, "sites": [["Sr", "3a", 0, 0, 0], ["Ca", "3b", 0, 0, 0.5], ["F", "6c", 0, 0, 0.1292], ["F", "6c", 0, 0, 0.3794]], "relaxed_in": "r²SCAN", "starting_structure": "a calculated one from the Alexandria database"}, "ground_state": {"method": "r²SCAN", "program": "dft", "energy_above_hull_meV_per_atom": 15, "magnetic_order": "none"}, "notes_on_the_results": {"notes": ["The bands have a gap of 7.62 eV, against a gap of 7.62 eV without spin–orbit coupling.", "Within 0.3 eV of their bottom, the conduction bands have minima at Γ (one valley).", "A null Seebeck coefficient at one doping is where the Fermi level would lie over 0.5 eV beyond the gap, which wasn't calculated."]}, "run_times": {"this_property": ["r²SCAN+SOC single point with band energies, 2 runs (6 atoms, 108 k-points): 8 s (bands at 58 k-points) and 14 s (bands at 95 k-points) on 16 vCPUs (Intel Xeon).", "r²SCAN+SOC single point with band energies (6 atoms, 108 k-points, bands at 16 k-points): 9 s on 4 vCPUs (Intel Xeon).", "BoltzTraP2, band interpolation and Boltzmann transport (6 atoms, 8 bands, 129 irreducible k-points): 7 s on 4 vCPUs (Intel Xeon).", "BoltzTraP2, band interpolation and search for valleys (6 atoms, 8 bands, 129 irreducible k-points): 3 s on 4 vCPUs (Intel Xeon).", "Together these used 7.1 vCPU-minutes."]}}